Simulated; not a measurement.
{"formula": "K3PaO4", "space_group": "Cmmm", "property": "refractive index and optical absorption", "method": {"name": "r²SCAN by independent particles, moved to HSE06's gap, without excitons, local fields, phonons or spin–orbit coupling", "program": "dft", "known_error": "In our tests on 54 crystals with direct gaps over 1.2 eV, it missed the refractive index measured below the gap by 3% on average, while Abbe numbers were about a quarter too high, and absorption near the edge was often only half the measured."}, "notes": ["If p, d or f levels of Pa form a band edge, spin–orbit coupling mixes them, which can brighten a weak or forbidden transition, though not one that parity forbids, and can shrink the spread between polarisations. r²SCAN misplaces the f levels of Pa, so the transitions from or to them are unreliable.", "The onsets share the error of HSE06's gap. In our three tests on gaps that end in an empty f level, HSE06 without spin–orbit coupling lay 0 to 1.1 eV above the measured optical gap.", "Coordinates of k are in the reciprocal axes of the conventional cell.", "The remaining notes are on the crystal's structure and ground state.", "Few compounds of Pa have been made, so a missing competing phase is likelier than usual.", "Where empty 5f levels set the gap, that in r²SCAN can be far narrower than a hybrid functional's, and we haven't tested it against measurement.", "With spin–orbit coupling a gap in r²SCAN is usually too narrow, so it needn't be nearer the real one than the gap without."], "caution": "Some of these results are doubtful; see the notes after them.", "values": {"refractive_index_at_long_wavelengths": 1.75, "electronic_permittivity": 3.07, "refractive_index_at_589_nm": 1.78, "refractive_index_at_589_nm_by_polarisation": {"along a": 1.71, "along b": 1.84, "along c": 1.79}, "birefringence_at_long_wavelengths": 0.118, "birefringence_at_589_nm": 0.125, "abbe_number": 40, "onset_of_direct_absorption_at_1_per_μm_eV": 5.24, "onset_above_band_gap_eV": 0.45, "onset_of_direct_absorption_at_10_per_μm_eV": 5.79, "direct_absorption_at_589_nm_per_μm": 0, "efficiency_of_an_ideal_solar_cell_0.5_μm_thick_by_direct_absorption_percent": 0.0}, "structure": {"cell": {"a": 7.395, "b": 10.836, "c": 3.627}, "sites": [["K", "2a", 0, 0, 0], ["K", "4f", 0.25, 0.25, 0.5], ["Pa", "2b", 0.5, 0, 0], ["O", "4h", 0.302, 0, 0.5], ["O", "4i", 0, 0.3124, 0]], "relaxed_in": "r²SCAN", "starting_structure": "a calculated one from the Alexandria database"}, "ground_state": {"method": "r²SCAN", "program": "dft", "energy_above_hull_meV_per_atom": 27, "magnetic_order": "none"}, "notes_on_the_results": {"notes": ["Every transition is moved up by 1.26 eV, which makes the least direct gap 4.79 eV, as in HSE06. That is also its band gap.", "The transition across r²SCAN's least direct gap, at a point near k = (0.42, 0, 0), is forbidden or nearly so: its Kane energy 2|p|²/m is under 0.01 eV. The first transition at that point whose mean Kane energy is 1 eV or more lies 2.35 eV higher.", "Direct absorption that is under 1 per μm, but can still matter in a thick piece, begins at the least direct gap of 4.79 eV.", "Some polarisation reaches 1 per μm at 5.11 eV, and at 5.61 eV all of them do, a spread of 0.50 eV. By axis, it is first reached at 5.31 eV along a, 5.11 eV along b and 5.61 eV along c.", "Up to 12 eV, the mean ε₂, smoothed by 0.1 eV, has peaks of 3.2 at 7.2 eV, 3.7 at 8.6 eV, 2.7 at 9.7 eV and 3.6 at 10.7 eV.", "Spin–orbit coupling, which is left out, narrows the least direct gap by 0.14 eV, and may move the onsets by as much.", "The remaining notes are on the crystal's structure and ground state.", "The crystal lies 27 meV per atom above another structure of this formula, one built by analogy with a form of K₃SbO₄, in space group P2/c."]}, "run_times": {"this_property": ["HSE06 single point with band energies (8 atoms, 45 k-points, bands at 7 k-points): 32 s on 16 vCPUs (AMD EPYC).", "r²SCAN single point with independent-particle optics (8 atoms, 120 k-points, 60-point k-mesh for the optics, 74 bands, k·p interpolation between the k-points): 26 s on 4 vCPUs (Intel Xeon).", "r²SCAN single point with independent-particle optics (8 atoms, 120 k-points, 1 k-point for the optics, 29 empty bands): 6 s on 4 vCPUs (AMD EPYC).", "Together these used 11 vCPU-minutes."]}}